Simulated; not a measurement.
{"formula": "V3Co2Rh3", "space_group": "Pmmm", "property": "plasma frequency and Fermi velocity", "method": {"name": "r²SCAN", "program": "The DFT code and BoltzTraP2 26.3.1", "known_error": "In our tests on 28 metals, its plasma frequencies missed the measured ones by 13% in the median and were mostly too high, most of all in the magnets Fe and FeSn, at 1.7 and 2.6 times the measured."}, "notes": ["BoltzTraP2 interpolated the bands from 2040 irreducible k-points. The sums over the Fermi surface are at 300 K, without spin–orbit coupling. The plasma frequency is Drude's, unscreened. All electrons are taken to have one mean free path λ, which isn't calculated. Correlations that make electrons heavier are left out.", "These are the figures of the magnetic order that is given, and can change much with that order.", "The remaining notes are on the crystal's structure and ground state.", "r²SCAN puts the magnetic metals Cr, Fe and Co too low in energy beside many of their compounds, so one that has been made can seem unstable, most of all where that element is among its competing phases.", "r²SCAN can give a metal moments that are too large, or that the real one lacks, and can choose the wrong order."], "caution": "The crystal's structure or ground state is in some doubt; see the notes after the results.", "values": {"plasma_frequency_eV": 3.15, "rms_fermi_velocity_1e5_m_per_s": 2.74, "resistivity_times_mean_free_path_1e-16_ohm_m2": 14.7, "lowest_plasma_frequency_eV": 2.54, "highest_plasma_frequency_eV": 4.06, "resistivity_times_mean_free_path_along_best_axis_1e-16_ohm_m2": 9.0, "resistivity_times_mean_free_path_along_worst_axis_1e-16_ohm_m2": 21.8}, "structure": {"cell": {"a": 3.642, "b": 3.779, "c": 7.391}, "sites": [["V", "1a", 0, 0, 0], ["V", "2r", 0, 0.5, 0.2572], ["Co", "2s", 0.5, 0, 0.2519], ["Rh", "1c", 0, 0, 0.5], ["Rh", "1f", 0.5, 0.5, 0], ["Rh", "1h", 0.5, 0.5, 0.5]], "relaxed_in": "r²SCAN", "starting_structure": "a calculated one from the Alexandria database"}, "ground_state": {"method": "r²SCAN", "program": "dft", "energy_above_hull_meV_per_atom": 100, "magnetic_order": "antiferromagnetic"}, "notes_on_the_results": {"notes": ["The plasma frequency is 4.06 eV along b, 2.60 along c and 2.54 along a, with a root mean square of 3.15. On their own k-mesh, these sums have 0.64 states per eV and atom at the Fermi level.", "The resistivity times λ is 9.00 × 10⁻¹⁶ Ω m² along b, 21.4 along a and 21.8 along c, with a harmonic mean of 14.7.", "The remaining notes are on the crystal's structure and ground state.", "In its magnetic order, a distortion strains the crystal by up to 0.4%, which is averaged out in the structure that is given."]}, "run_times": {"this_property": ["r²SCAN single point with band energies, 14 runs (16 atoms, 450 k-points, spin-polarised): from 58 s (bands at 246 k-points) to 4.1 min (bands at 320 k-points) on 16 vCPUs (Intel Xeon), summing to 28 min.", "BoltzTraP2, band interpolation and Boltzmann transport, 4 runs (16 atoms, 28 bands): from 6 s (286 irreducible k-points) to 28 s (2,040 irreducible k-points) on 4 vCPUs (AMD EPYC), summing to 52 s.", "Together these used 7.4 vCPU-hours."]}}